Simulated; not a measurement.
{"material": "amorphous Zn₄₉Zr₂₈Ga₁₆Sn₇ oxide", "nominal_atomic_percent": {"Ga": 6.58, "O": 58.85, "Sn": 2.88, "Zn": 20.16, "Zr": 11.52}, "how_its_cells_were_made": "The learned potential PET-MAD-S 1.6 cooled 6 melts of about 100 atoms (starting temperature 3100 to 3800 K) at 68 to 83 K/ps, with its pressure corrected to DFT's, to 45% of their starting temperature, and then to 300 K in a few ps. VASP, in r²SCAN+rVV10 without spin, then relaxed each glass's atoms and volume at 0 K. Springs kept the hot anions from pairing. So fast a quench leaves more disorder than a real glass has, and the composition may really crystallise or unmix.", "cell": "Number 4 of 6. One cell's values scatter about the glass's.", "atoms_in_the_cell": {"Ga": 6, "O": 59, "Sn": 3, "Zn": 20, "Zr": 12}, "structure": {"method": "A learned potential's quench, last relaxed in r²SCAN+rVV10 by our DFT code.", "cubic_cell_side_angstrom": 10.584, "positions_angstrom": {"Ga": [[0.44, 9.02, 9.56], [3.7, 7.27, 1.81], [1.14, 9.68, 2.23], [5.15, 3.02, 8.57], [6.41, 0.16, 8.83], [6.32, 2.13, 0.81]], "O": [[2.27, 8.57, 9.42], [1.9, 1.08, 2.36], [10.42, 7.88, 8.19], [7.37, 0.31, 4.38], [3.53, 3.44, 9.29], [10.02, 5.37, 1.1], [5.32, 5.44, 3.04], [7.57, 3.56, 1.17], [4.41, 8.24, 5.76], [9.59, 8.23, 0.07], [8.25, 5.21, 9.41], [7.98, 9.05, 2.26], [4.35, 6.67, 8.29], [9.42, 1.77, 0.31], [8.12, 2.4, 7.03], [1.31, 9.86, 4.08], [6.06, 4.55, 8.06], [10.21, 3.0, 2.98], [3.15, 6.94, 3.65], [10.0, 0.32, 5.57], [5.01, 2.11, 6.98], [2.9, 10.14, 7.01], [7.58, 9.97, 10.02], [0.14, 10.57, 8.3], [9.08, 8.33, 5.78], [1.24, 3.46, 0.29], [4.65, 2.43, 1.51], [10.57, 2.85, 5.54], [6.88, 10.56, 7.06], [10.44, 8.18, 2.85], [8.55, 5.99, 3.46], [9.08, 5.3, 6.28], [1.47, 7.99, 5.88], [6.16, 5.81, 5.55], [1.62, 2.24, 7.52], [7.12, 7.53, 8.23], [3.38, 4.5, 5.86], [7.25, 6.82, 0.67], [4.88, 9.76, 8.94], [5.27, 2.43, 4.33], [4.34, 10.53, 3.84], [2.48, 1.52, 4.89], [0.77, 5.36, 3.94], [2.75, 3.68, 2.73], [2.8, 0.79, 10.16], [6.23, 1.88, 9.57], [7.29, 0.97, 1.87], [9.83, 0.3, 2.83], [7.8, 3.23, 4.43], [6.87, 8.4, 4.63], [4.67, 7.66, 0.1], [5.28, 4.79, 0.14], [2.78, 5.89, 0.92], [0.46, 10.21, 0.54], [10.02, 3.3, 8.65], [5.25, 8.12, 2.6], [5.28, 10.25, 1.07], [2.67, 8.85, 1.6], [1.54, 5.6, 8.6]], "Sn": [[5.23, 7.1, 4.31], [3.67, 9.63, 10.57], [3.65, 1.85, 3.23]], "Zn": [[2.2, 0.63, 8.39], [6.05, 4.19, 4.3], [1.17, 6.73, 7.23], [4.67, 5.42, 6.85], [7.16, 8.71, 6.67], [6.43, 8.63, 0.42], [6.56, 5.2, 1.62], [8.12, 4.3, 7.64], [3.17, 2.64, 6.34], [4.06, 8.54, 7.7], [8.35, 2.38, 2.73], [8.04, 6.66, 5.31], [1.23, 1.52, 0.54], [0.88, 4.39, 2.11], [2.77, 6.63, 9.63], [2.78, 5.02, 4.17], [1.55, 3.75, 8.75], [0.01, 9.22, 6.72], [1.09, 7.28, 4.11], [8.9, 7.09, 9.01]], "Zr": [[8.91, 9.53, 4.17], [8.95, 10.47, 0.84], [10.15, 1.79, 7.26], [9.08, 7.04, 1.72], [9.4, 3.8, 10.5], [3.48, 3.99, 0.66], [2.96, 9.61, 5.19], [0.54, 1.42, 4.1], [6.69, 1.67, 5.79], [9.6, 4.41, 4.57], [6.08, 9.98, 2.94], [6.07, 6.2, 9.41]]}}, "density": {"method": "The volume that VASP's r²SCAN+rVV10 gave after the learned potential's quench.", "known_error": "It was 4% from the measured density (root mean square) in 45 oxide glasses and dense films.", "g_per_cm3": 5.77}, "thermal_conductivity": {"method": "Calculated by the harmonic theory of Allen and Feldman, in r²SCAN+rVV10 without spin, by our plane-wave PAW DFT code. That relaxed the cell's atoms again at its volume, to 0.003 eV/Å, and found its force constants by perturbation theory, at 500 eV and Γ. They were interpolated to 4×4×4 wavevectors, with the long-ranged forces of the Born charges. A mode's diffusivity sums its couplings to the others by the heat flux, and we gave that sum's delta function a Gaussian's standard deviation of 1 meV, which is four spacings of the lower half of the modes. The modes have Bose–Einstein statistics, and the structure is frozen at every temperature. Anharmonicity, the long free paths of sound waves, any electrons' heat and a film's interfaces are left out.", "known_error": "It usually reads low, and it failed its check on films. For about 55 bulk oxide glasses at room temperature, it gave a median 0.8 of the measured value, and 0.65 to 1.1 for eight in ten. About a quarter of those were measured as diffusivities, which we multiplied by our own heat capacities. For 19 oxide and nitride films the median was 0.8 too, but that range was 0.5 to 1.6, and it predicted the changes between one laboratory's films no better than assuming none. In–Zn and In–Ga–Zn oxides read 0.45 to 0.75, and no oxide of Hf or Zr could be checked. Other temperatures are nearly unchecked, and the cold values can be much lower still, as Si₃N₄'s was at 100 K.", "at_300_k_w_per_m_k": 0.959, "along_x_y_and_z_at_300_k_w_per_m_k": [0.873, 1.02, 0.985], "by_temperature_w_per_m_k": {"100 K": 0.506, "150 K": 0.691, "200 K": 0.816, "250 K": 0.901, "300 K": 0.959, "400 K": 1.03, "500 K": 1.07, "600 K": 1.09}}, "dielectric_response": {"method": "Perturbation theory in r²SCAN+rVV10 by our DFT code, on a shifted 2×2×2 mesh, with the ions' part from the harmonic modes at Γ. One soft mode can dominate that part in a cell.", "known_error": "These weren't themselves checked against measurements. In 356 oxide cells both constants were a median 2% above those of a method in VASP, whose static constant erred by about 25% against measured oxides. That one was 1.6 to 1.8 times too high for five of nine films with much La or Zr, and only 0.4 to 0.6 of the four highest measured constants, those of Nb₂O₅, SrTa₂O₆, LaLuO₃ and a bismuth borate.", "electronic_dielectric_constant": 4.32, "static_dielectric_constant": 19.7, "mean_born_charges_e": {"Ga": 3.15, "O": -2.31, "Sn": 4.1, "Zn": 2.17, "Zr": 5.11}}, "run_times": ["r²SCAN+rVV10 relaxation, perturbation theory with a field and Allen–Feldman sums in our DFT code (100 atoms): 552 s on 16 vCPUs (AMD EPYC)."]}